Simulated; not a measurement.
{"formula": "BeCl2", "space_group": "Ibam", "property": "point defect", "of": {"defect": "interstitial Li"}, "method": {"name": "r²SCAN+rVV10 supercell at one k-point, searched from several starting structures in PBEsol, corrected for its size, and set against HSE06's band edges", "program": "VASP 6.6.1, with our DFT code for the band edges and the permittivity, and pydefect 0.10.1 for the correction"}, "notes": ["Charges from +1 to −3 were calculated, in a supercell of 48 atoms whose images lie 10.4 Å apart. There, at one mean-value k-point, away from Γ, VASP relaxed 13 defect structures with PBEsol, and then, with r²SCAN+rVV10, the best at each charge that the defect held. A relaxation stops, often at its first step in the second functional, once it is predicted to gain under 4 meV more in the first or 8 meV in the second, and that gain is counted. One that runs out of steps may have up to 50 meV left. The size correction (after Kumagai and Oba) uses a static permittivity of 3.0 to 4.8 by axis.", "Only its likeliest places were calculated, so a lower one may have been missed. Only the nearest neighbours are listed, so longer bonds may be left out.", "The remaining notes are on the crystal's structure and ground state.", "A real form can lie above another if it is made at high pressure or temperature. DFT can also misrank two forms, as r²SCAN puts rutile above anatase, and hcp Co above bcc.", "The gap of a halide in r²SCAN+rVV10 is typically 25 to 35% too narrow, by our tests."], "caution": "Some of these results are doubtful; see the notes after them.", "structure": {"cell": {"a": 5.155, "b": 9.693, "c": 5.204}, "sites": [["Be", "4a", 0, 0, 0.25], ["Cl", "8j", 0.2129, 0.1135, 0]], "relaxed_in": "r²SCAN+rVV10", "starting_structure": "a measured one from the Crystallography Open Database"}, "values": {"stable_charges": null, "transition_levels": null, "formation_energy_with_fermi_level_at_valence_band_top_eV": null, "formation_energy_with_fermi_level_in_mid_gap_eV": null}, "ground_state": {"method": "r²SCAN+rVV10", "program": "our DFT code", "energy_above_hull_meV_per_atom": 16, "magnetic_order": "none"}, "notes_on_the_results": {"notes": ["The band edges are HSE06's, by our DFT code, 7.9 eV apart. Aligned by the mean electrostatic potential, HSE06's valence-band top lies 0.63 eV below r²SCAN+rVV10's, and its conduction-band bottom 0.21 eV above r²SCAN+rVV10's, whose gap is 7.01 eV with the supercell's settings. Unless it is said below, a deep level stays put while those edges move, so its depth changes by that edge's shift.", "The defect's levels aren't settled, since at a charge of −3 the whole cell rearranged. Started from the same rearrangement, the perfect supercell gains nothing that matters in PBEsol, so the rearrangement is the defect's own, and reaches too far for this cell.", "The study goes on without counting those runs of the defect, so none of the numbers below is settled. That leaves no calculated state at a charge of −3, though one there may be stable. It may lie far lower, so any formation energy below may be far too high, and any charge beyond those that were calculated is a guess. As the Fermi level rises through the gap, the defect's charge goes from +1 to −1. (+1/−1) lies 5.73 eV above the valence-band top and 2.12 eV below the conduction-band bottom. It takes more than one electron at once (negative U), and there the charge 0 lies 0.23 eV higher. A missing state could only deepen the donor level.", "At a charge of +1, it has 4 Cl at 2.35 Å and 2 Be at 2.85 Å. At a charge of −1, it has 3 Cl at 2.22 to 2.63 Å and 2 Be at 2.46 to 2.52 Å, and one Be atom has moved 1.4 Å away from it.", "Formation energy, not settled: 1.08 eV with the Fermi level in mid-gap (−2.84 eV at the valence-band top and 0.77 eV at the conduction-band bottom), under the conditions of growth that favour the defect most, with a chemical potential, counted from the element at 0 K, of −1.77 eV for Li, in equilibrium with elemental Be and solid Li₂BeCl₄ from the Materials Project. Where the energy is below zero, the defect would form until it had moved the Fermi level.", "At a charge of −1 the defect can capture a hole from the valence-band top, which frees 5.51 eV. Its luminescence isn't settled, since its levels aren't, so these numbers are only for information. The atoms then move, by 8.1 amu^½ Å in mass-weighted distance, and give 1.65 eV to phonons, so the emission peaks at 3.86 eV. Of that relaxation, 0.20 eV is the correction for the cell's size, mostly for the ions' polarisation beyond it. The motion and its forces are only those within the cell. By the forces that set off that motion, the phonons' mean energy is 56 meV, and so the Huang–Rhys factor is 29. That makes the band 0.72 eV wide at half its height in the cold, and 0.80 eV at 300 K. The two states' parabolas cross 2.3 eV up, which is the classical barrier to capture without light. Any error in HSE06's gap passes into these energies. This capture is at the level (0/−1), 5.51 eV above the valence-band top and 2.35 eV below the conduction-band bottom. That isn't among the levels above, since the state at a charge of 0 misses being stable by 0.23 eV where it comes nearest. In that state, with one unpaired electron and 91% of the atoms' spin on two Be and two Cl, it has 4 Cl at 2.24 to 2.47 Å, and 2 Cl atoms have moved 0.8 Å off their sites.", "At a charge of −3 at least one starting structure didn't settle, or rearranged the whole cell, and is left out. At a charge of −1 the defect has more electrons than its kind usually holds. The extra electrons may be trapped on the host's atoms beside it, and no run shows whether they would be lower if trapped far away.", "These further numbers aren't settled. A state at a charge of −3 isn't counted, since the whole cell rearranged. If it is counted, then by r²SCAN+rVV10's own states, at +1, 0, −1, −2 and −3, (−1/−3) lies 0.08 eV below the conduction-band bottom.", "The remaining notes are on the crystal's structure and ground state.", "The crystal lies 16 meV per atom above another structure of this formula, a measured one (COD 1526854) in space group I4_1/acd."], "on_the_method": {"known_error": "This sort of defect wasn't checked systematically, but donors' levels deeper than 0.1 eV were 0.4 eV from measured ones on average, and anion vacancies' 0.6 eV; formation energies were 0.5 eV off for Schottky and Frenkel pairs, nearly all in halides, and a like calculation of neutral oxygen vacancies was 0.8 eV off."}}, "run_times": {"this_property": ["Our DFT code, r²SCAN single point, 2 runs (6 atoms): 5 s (75 k-points) and 6 s (300 k-points) on 4 vCPUs (AMD EPYC).", "Our DFT code, r²SCAN single point with band energies, 2 runs (6 atoms, 75 k-points): 5 s (bands at 11 k-points) and 6 s (bands at 96 k-points) on 4 vCPUs (AMD EPYC).", "Our DFT code, HSE06 single point with band energies (6 atoms, 48 k-points, bands at 2 k-points): 14 s on 16 vCPUs (Intel Xeon).", "Our DFT code, r²SCAN single point with band energies (6 atoms, 128 k-points, bands at 4 k-points): 6 s on 4 vCPUs (Intel Xeon).", "Our DFT code, r²SCAN DFPT Γ-point phonons, permittivity and Born charges with their ground state (6 atoms, 75 k-points, further k-points of its own for the field's response): 11 s on 4 vCPUs (AMD EPYC).", "pydefect, finite-size charge corrections, 16 runs: 2 to 3 s each on 4 vCPUs, summing to 33 s.", "Its runs, timed or not, include those on the perfect crystal, and any on an element, but not those behind its hull of competing phases."]}}